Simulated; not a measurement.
{"formula": "VMoO5", "space_group": "P4/n", "property": "relaxed structure and ground state", "method": {"name": "r²SCAN", "program": "VASP 6.6.1", "in_general": "The crystal is relaxed with density functional theory in VASP, a plane-wave PAW code, using r²SCAN, a meta-GGA functional, with spin. DFT starts from a learned potential's guess (PET-MAD or PET-OMat) where that lies near the starting structure, and from the starting structure too where the guess goes far. A few collinear magnetic orders are tried wherever a moment survives, and the relaxation keeps the starting symmetry unless such an order lowers it. All this is at 0 K, for perfectly ordered crystals, without zero-point energy, spin–orbit coupling, a Hubbard U or long-range dispersion forces. VASP gives the energies, forces and stresses, and our own optimiser moves the atoms and the cell, with the stress corrected for the finite cutoff."}, "structure": {"origin_choice": 2, "cell": {"a": 6.592, "c": 4.332}, "sites": [["V", "2c", 0.25, 0.25, 0.3398], ["Mo", "2a", 0.25, 0.75, 0], ["O", "2c", 0.25, 0.25, 0.7082], ["O", "8g", 0.0348, 0.711, 0.7645]], "relaxed_in": "r²SCAN", "starting_structure": "a measured one from the Crystallography Open Database", "before_relaxation": {"space_group": "P4/n", "origin_choice": 2, "cell": {"a": 6.608, "c": 4.265}, "sites": [["V", "2c", 0.25, 0.25, 0.3395], ["Mo", "2a", 0.25, 0.75, 0], ["O", "2c", 0.25, 0.25, 0.7327], ["O", "8g", 0.0377, 0.7034, 0.7597]]}}, "values": {"volume_Å3_per_atom": 13.45, "density_g_per_cm3": 4.0, "formation_energy_eV_per_atom": -2.332, "cohesive_energy_eV_per_atom": 5.8, "band_gap_eV": 1.29, "least_direct_gap_eV": 1.29, "magnetic_order": "antiferromagnetic", "net_spin_moment_μB_per_formula_unit": 0.0, "largest_atomic_spin_moment_μB": 0.62}, "measured": ["Measured at an unlisted temperature: a = 6.608 Å and c = 4.265 Å (Acta Chemica Scandinavica 20, 722, 1966; COD 1535988). The relaxed volume is 1.1% larger. In the measured cell, the relaxed fractional coordinates put every atom within 0.11 Å of its measured place."], "notes_on_the_results": {"notes": ["Relaxed VMoO₅: space group P4/n, 14 atoms in the primitive cell, 13.45 Å³ per atom, 4.00 g/cm³", "Neighbours: V has 5 O (1 at 1.60 and 4 at 1.95 Å) [VO₅ square pyramid]. Mo has 4 O at 1.77 Å [MoO₄ tetrahedron]. O1 has 1 V at 1.60 Å. O2 has 1 Mo at 1.77 Å and 1 V at 1.95 Å (Mo–O–V 153°). The shortest V–Mo distance is 3.61 Å.", "The strongest bonds, judged by their lengths, form layers, and the shortest contact between those is V–O at 2.74 Å.", "DFT ends in this structure both from the starting structure and from a learned potential's guess.", "Formation energy: −2.332 eV per atom, from bcc V (space group Im-3m), bcc Mo (space group Im-3m) and O₂ molecules.", "Magnetism: antiferromagnetic, with no net moment. Spins are opposed in all of the V–V pairs at 4.33 Å and in none at 4.86 Å. The spins form (001) layers 1.4 to 2.9 Å apart, two up and two down. The moments within atomic spheres, whose radii are about 0.4 of each atom's shortest bond and so grow with it, are V ±0.62, O1 ±0.09 μB.", "This is the lowest state found from nine collinear starts. On the structure relaxed from parallel spins, rougher runs with fewer k-points give the states these energies in meV per V, by the share of V–V pairs that are opposed: this order (all at 4.31 Å, none at 4.85 Å and none at 6.58 Å), −29; none at 4.31 Å, all at 4.85 Å and none at 6.58 Å, −24; none at 4.31 Å, half at 4.85 Å and all at 6.58 Å, −11.6; all at 4.31 Å, half at 4.85 Å and half at 6.58 Å, −10.6; parallel, 0. With each relaxed and with the full k-points, this state lies 28 meV per V below parallel spins. The list leaves out further states, from −9.7 up.", "Band gap (r²SCAN): 1.29 eV, direct. That is in the zone of the magnetic cell, which is twice as large as the crystal's primitive cell and folds its bands."]}, "run_times": {"this_calculation": ["VASP, r²SCAN single point, 10 runs (light settings): from 2.8 min (14 atoms, 48 k-points) to 16 min (28 atoms, 36 k-points, spin-polarised) on 4 vCPUs (AMD EPYC), summing to 62 min.", "VASP, r²SCAN single point, 6 runs (spin-polarised): from 3.2 min (14 atoms, 128 k-points) to 10 min (28 atoms, 3×3×3 k-mesh, light settings) on 16 vCPUs, summing to 41 min.", "The learned potential PET-OMat, finite-difference Hessian to precondition DFT's relaxation, 7 runs: from 9 s (14 atoms) to 13 s (28 atoms) on 4 vCPUs (AMD EPYC), summing to 76 s.", "VASP, r²SCAN relaxation, 7 runs: from 7.7 min (14 atoms, 48 k-points, 10 steps) to 35 min (28 atoms, 64 k-points, spin-polarised, 3 steps) on 16 vCPUs, summing to 1.9 h.", "VASP, r²SCAN single point with band energies (28 atoms, 64 k-points, bands at 61 k-points, spin-polarised): 34 min on 16 vCPUs (AMD EPYC).", "Together these used 55 vCPU-hours."]}}